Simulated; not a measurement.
{"formula": "NbMo", "space_group": "Pm-3m", "property": "orbital make-up of the electronic states", "method": {"name": "r²SCAN, with Löwdin's projections of the states", "program": "our DFT code", "known_error": "In our tests on 61 crystals, our DFT code and VASP agreed within 0.05 eV on a centre and 1 point on a share nine times in ten, but another choice of orbitals often changes a share by 10 to 60% of itself, and typically moves a centre by 0.1 eV, or by 0.3 for an early metal's d and 0.7 for a metal's p."}, "notes": ["Our DFT code projects the states on free atoms' orbitals, made orthogonal by Löwdin's method, and our own script averages over energy, so counts and shares are approximate.", "A shell's centre is the mean energy of the middle 80% of its filled states, over all its element's atoms, and its marks are the means around their 10% and 90% points. Its count includes its share of the bonds, so a formally empty shell has one too.", "Energies are from the Fermi level, and states are counted down to −17 eV. A shell may have gaps between its marks, so its centre is a mean and needn't be a level. Weight in a distant band can pull a mark far out, and the centre too.", "Densities of states are of both spins, and are converged to about 5%, except beside narrow peaks and in dips. Those at the Fermi level are averaged over about 0.1 eV, so beside a steep edge they take in its tail.", "The rest of the states lies in shells that aren't named, such as most elements' outer s, or in no orbital, as between the atoms. Most metals' empty p shells aren't projected on, so their neighbours' counts and shares take in part of that weight."], "structure": {"cell": {"a": 3.219}, "sites": [["Nb", "1a", 0, 0, 0], ["Mo", "1b", 0.5, 0.5, 0.5]], "relaxed_in": "r²SCAN", "starting_structure": "a calculated one from the Open Quantum Materials Database"}, "values": {"filled_shells": {"Nb 4d": {"electrons_per_atom": 4.1, "centre_eV": -2.09, "lower_mark_eV": -3.8, "upper_mark_eV": -0.6}, "Mo 4d": {"electrons_per_atom": 5.2, "centre_eV": -2.0, "lower_mark_eV": -3.7, "upper_mark_eV": -0.5}}, "states_at_the_fermi_level_per_eV_per_atom": 0.55, "mean_states_per_eV_per_atom_in_ranges_from_the_fermi_level": {"−1.5 to 0 eV": 1.25, "−0.3 to 0 eV": 0.66, "0 to 0.3 eV": 0.54, "0 to 1.5 eV": 0.47}, "shares_at_the_fermi_level_percent": {"Mo 4d": 47, "Nb 4d": 33, "the rest": 20}, "states_at_the_fermi_level_per_eV_per_atom_of_its_element": {"Nb 4d": 0.36, "Mo 4d": 0.52}}, "ground_state": {"method": "r²SCAN", "program": "our DFT code", "energy_above_hull_meV_per_atom": 0, "magnetic_order": "none"}, "notes_on_the_results": {"notes": ["Within 1.5 eV of the Fermi level the density of states, per eV and atom and averaged over about 0.1 eV, is highest (1.95) at −0.75 eV. It stays above half of that from −2.38 to −0.33 eV, which reaches beyond those 1.5 eV. Within 1.5 eV of the Fermi level it is lowest (0.30) at +1.00 eV."]}, "run_times": {"this_property": ["Our DFT code, r²SCAN single point with density of states (2 atoms, 11×11×11 k-mesh, 20×20×20 k-mesh for the density of states): 6 s on 4 vCPUs (Intel Xeon)."]}}